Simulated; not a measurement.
{"formula": "V6FePt", "space_group": "Pm-3", "property": "magnetic ordering temperature, exchange couplings and magnons", "method": {"name": "r²SCAN linear response, with a classical Monte Carlo", "program": "The DFT code and UppASD 6.0.2"}, "notes": ["The spins are turned slightly, with all the electrons free to relax, and the energy is mapped on E = −Σ J e·e over pairs of unit vectors, so a positive J favours parallel spins.", "The Curie–Weiss temperature is much rougher than an ordering temperature, and can have the wrong sign where couplings compete.", "A coupling's neighbours are the number of such pairs that an atom of its first site has, on average.", "The values leave out spin–orbit coupling.", "The remaining notes are on the crystal's structure and ground state.", "r²SCAN puts the magnetic metals Cr, Fe and Co too low in energy beside many of their compounds, so one that has been made can seem unstable, most of all where that element is among its competing phases.", "r²SCAN can give a metal moments that are too large, or that the real one lacks, and can choose the wrong order."], "caution": "Some of these results are doubtful; see the notes after them.", "structure": {"cell": {"a": 4.722}, "sites": [["V", "6f", 0.2445, 0, 0.5], ["Fe", "1a", 0, 0, 0], ["Pt", "1b", 0.5, 0.5, 0.5]], "relaxed_in": "r²SCAN", "starting_structure": "a guess, made by putting other elements into another crystal's structure, and relaxing or resizing it with learned potentials"}, "values": {"neel_temperature_K": 158, "mean_field_temperature_K": 233, "curie_weiss_temperature_K": -146, "model_keeps_the_order": true, "magnon_bandwidth_meV": 71, "mean_spins_by_hirshfeld_partitioning_μB": {"Fe": 1.95}, "chief_couplings": [{"pair": "Fe–Fe", "distance_Å": 4.72, "neighbours": 6, "spins": "opposed", "J_meV": -9.4}, {"pair": "Fe–Fe", "distance_Å": 6.68, "neighbours": 12, "spins": "parallel", "J_meV": 1.4}, {"pair": "Fe–Fe", "distance_Å": 8.18, "neighbours": 8, "spins": "opposed", "J_meV": 1.8}, {"pair": "Fe–Fe", "distance_Å": 10.56, "neighbours": 12, "spins": "opposed", "J_meV": -0.5}, {"pair": "Fe–Fe", "distance_Å": 10.56, "neighbours": 12, "spins": "opposed", "J_meV": 0.0}, {"pair": "Fe–Fe", "distance_Å": 11.57, "neighbours": 24, "spins": "parallel", "J_meV": -0.37}]}, "ground_state": {"method": "r²SCAN", "program": "dft", "energy_above_hull_meV_per_atom": 15, "magnetic_order": "antiferromagnetic"}, "notes_on_the_results": {"notes": ["In this calculation it is a metal. The spins of Fe are given the atoms' own moments, by Hirshfeld's partitioning, since the DFT code's figure for the moment that turns with each is much smaller, or of the other sign. The magnons depend on that choice, and are rough.", "All of one atom's couplings add up to: Fe +60.3 meV. In such a sum each counts as positive where it favours this order. The model fades them out between 12 and 24 Å, and each sum is of the faded ones, though the chief couplings are given whole. In the model, parallel spins lie 49 meV per spin above this order, with the structure held.", "In the model this order is stable against every small turn, so no spiral, canting or other order lies lower.", "Couplings that oppose this order cancel 33% of those that favour it. The Monte Carlo's figure is sensitive to errors in that share.", "The magnons are from linear spin-wave theory without anisotropy, and long waves travel at 19 km/s. But the long waves depend too much on distant couplings for that to be given as a value. The higher magnons would be broadened by the electrons' spin flips.", "The response is on a k-mesh of 432 points, with a smearing of 0.1 eV.", "A metal's distant couplings converge slowly. In our test on 142 metals of up to 16 atoms, by the force theorem, a k-mesh 1.5 times as fine, with the couplings faded out by 36 Å, changed the mean-field temperature by a median 1%. It changed those stiffnesses and magnon speeds that we would give as values by a median 3%, and one in ten by over 14%, and it reversed the order's stability against small turns in 9 of the metals."]}, "run_times": {"this_property": ["r²SCAN single point (16 atoms, 4×4×4 k-mesh, spin-polarised, light settings): 11 s on 4 vCPUs (AMD EPYC).", "r²SCAN single point with exchange couplings (16 atoms, 432 k-points, spin-polarised): 14 min on 16 vCPUs (Intel Xeon).", "UppASD, classical Heisenberg Monte Carlo temperature scan with the model's ground state and spin waves (2 spins and 514 couplings per cell, supercells of some thousands of spins): 7.0 min on 2 vCPUs (AMD EPYC).", "Together these used 4.1 vCPU-hours."]}}